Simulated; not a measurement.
{"formula": "CaZrGe2O7", "space_group": "C2", "property": "quasiparticle band gap", "method": {"name": "G₀W₀ from r²SCAN, without phonons or spin–orbit coupling, but for the values that name the coupling", "program": "dft", "known_error": "In our tests on 47 oxides of early transition metals, G₀W₀ from r²SCAN was nearly always too wide: by 0.3 eV on average against ten band gaps, and by 1.2 against 37 edges of absorption. With Ti, V or Cr that is probably partly because our basis is incomplete."}, "notes": ["For the gap with spin–orbit coupling, each band edge is moved as the coupling moves it in r²SCAN.", "Excitons absorb light below this gap: by some tens of meV in a covalent semiconductor, by up to several tenths of an eV in an oxide, and by 1 to 4 eV where molecular ions or separate groups, such as NO₂⁻ or VO₄³⁻, hold them.", "The DFT code gives the quasiparticle levels, and our own scripts extrapolate them in plane waves and k-points and interpolate them onto a denser mesh of k-points."], "structure": {"cell": {"a": 7.001, "b": 8.818, "c": 4.885, "beta": 101.56}, "sites": [["Ca", "2a", 0, 0, 0], ["Zr", "2a", 0, 0.6059, 0], ["Ge", "4c", 0.22, 0.283, 0.4196], ["O", "2b", 0, 0.2141, 0.5], ["O", "4c", 0.1106, 0.7922, 0.2686], ["O", "4c", 0.1903, 0.452, 0.2293], ["O", "4c", 0.2313, 0.6352, 0.7955]], "relaxed_in": "r²SCAN", "starting_structure": "a calculated one from the Open Quantum Materials Database"}, "values": {"band_gap_eV": 6.83, "gap_type": "direct", "valence_top_at": "Γ", "conduction_bottom_at": "Γ", "least_direct_gap_eV": 6.83, "numerical_error_eV": 0.08, "quasiparticle_weight_at_valence_top": 0.78, "quasiparticle_weight_at_conduction_bottom": 0.84, "gap_between_the_same_states_in_r²SCAN_eV": 4.86, "gap_between_the_same_states_with_bare_exchange_eV": 14.6, "band_gap_with_spin_orbit_eV": 6.83, "least_direct_gap_with_spin_orbit_eV": 6.83}, "ground_state": {"method": "r²SCAN", "program": "dft", "energy_above_hull_meV_per_atom": 5, "band_gap_eV": 4.86, "magnetic_order": "none"}, "notes_on_the_results": {"notes": ["On 36 k-points, with the screening and the empty bands cut off at 100 eV, G₀W₀'s gap is an unconverged 6.43 eV. Extrapolating the mesh, from 16 and 36 points, changes that by −0.01 eV. Extrapolating the basis, by runs with harder PAW files and cutoffs of up to 260 eV on a coarser mesh, and by a remainder that is fitted to higher cutoffs in small cells, changes it by +0.41 eV. The numerical error is about ±0.08 eV, mostly from the basis.", "Spin–orbit coupling changes r²SCAN's gap by under 0.02 eV."]}, "run_times": {"this_property": ["G₀W₀@r²SCAN quasiparticle energies with their ground state, 6 runs (11 atoms): from 6 s (3 k-points, 381 bands, 100 eV screening cutoff) to 48 s (3 k-points, 1,452 bands, 260 eV screening cutoff) on 4 vCPUs (AMD EPYC), summing to 2.3 min.", "r²SCAN single point with band energies (11 atoms, 75 k-points, bands at 14 k-points): 10 s on 4 vCPUs (AMD EPYC).", "r²SCAN+SOC single point with band energies (11 atoms, 75 k-points, with a search for the band edges over many further k-points): 11 s on 16 vCPUs (AMD EPYC).", "Together these used 13 vCPU-minutes."]}}